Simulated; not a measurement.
{"material": "HfO2 with S on 6.25% of the anion sites, stress-free", "wanted": "its permittivity, stiffness and piezoelectric constants", "series": ["Fluorite oxides with 4 S on anion sites, in a cell of 32 formula units, stress-free: the host changes", "HfO2 with n S on anion sites, in a cell of 32 formula units, stress-free: the number n changes"], "method": "Plane-wave PAW DFT in our DFT code, at 0 K, in a neutral periodic cell of 32 formula units, Hf32O60S4, with a smooth cutoff centred at 570 eV (510 in HSE06). Structures were searched with the learned potential PET-MAD, and relaxed on the forces of r²SCAN+rVV10. Vacancies and guest anions are on the lowest sites that a search of each stress-free phase found. The search for the tetragonal phase leans against forms in which Hf and Zr lose their eighth bond, so such a form can lie lower. The cell's edges are relaxed and its angles held, but for the monoclinic one. Values in r²SCAN, PBEsol, LDA and HSE06 are each relaxed again in that functional, on its own lattice. Gaps are between the last filled and the first empty level on four k-points that include Γ, after a search for lower electronic states. Optical permittivities and Born charges are by perturbation theory, on k-points that our DFT code refines. The ions' harmonic response, the stiffness and the Berry phases are by finite differences on the k-point (¼, ¼, ¼), and in HSE06 on those four points.", "definitions": "Permittivities are relative and at fixed strain, stiffnesses are at fixed field, and piezoelectric constants are the proper ones. All are those of one domain, with no part from moving walls, hopping defects or a change of phase. Axes 1, 2 and 3 are x, y and z, which lie along or near each cell's a, b and c. In the polar phase a is the long axis, and c points along the polarisation as counted from the fluorite structure. The tetragonal phase has a cell like the fluorite's, and its fourfold axis is that of its largest shift, which is usually a. d33f is along c, with the plane across it clamped. A mean is a third of the trace. The effective polar frequency is that at which one vibration with all the Born charges' strength would give the ions' part of the permittivity. The shifts are means along axis 3, for a field or a strain along it, and linearity is tested only there. Coordinations are Hoppe's effective ones.", "known_errors": ["Mean errors of r²SCAN+rVV10 against measurements at room temperature, with marks that were set beforehand: monoclinic and polar fluorites' static permittivity, 17% on 4 values (mark 25%); bulk yttria-stabilised zirconia's static permittivity, 21% on 4 values (mark 20%) and 44% on 1 change with doping, which misses; doped tetragonal and cubic films' static permittivity, 41% on 6 values (mark 25%), which misses; yttria-stabilised zirconia's optical permittivity, 9% on 1 value (mark 10%).", "For HfO2 and its alloys alone, the sizes were off by these amounts: static permittivity −31 to +145% (8 values).", "For ZrO2 and its alloys alone, the sizes were off by these amounts: static permittivity −11 to +27% (6 values); optical permittivity +9% (1 value).", "Laboratories differ by up to about half on these permittivities. Stiffnesses, piezoelectric constants, strained films and uncompensated vacancies weren't checked against measurements.", "Against denser k-meshes, in one or two doped cells, the semilocal permittivities, stiffnesses and e33 moved by 0.2% at most, and the shears' e by under 2%, but the one k-point splits tetragonal HfO2's two equal principal values by up to 6%.", "In 16 polar cells VASP, along our DFT code's patterns of shifts, differed on average by 2.9% in the ions' part of ε33, 3.7% in e33 and 0.6% in C33.", "In 3 doped hafnias, the standard deviation between two or three quasi-random arrangements was 0 to 2% in the monoclinic phase's mean static permittivity, 1 to 5% in the polar one's, 18 to 39% in the tetragonal one's and 7 to 43% in e33.", "In 5 doped zirconias, the standard deviation between two or three quasi-random arrangements was 0 to 1% in the monoclinic phase's mean static permittivity, 1 to 10% in the polar one's, 2 to 7% in the tetragonal one's and 3 to 32% in e33."], "doubts": ["Some of these results are doubtful; see the notes after them."], "phases": {"polar orthorhombic (Pca2₁)": {"mean_static_permittivity": {"r²SCAN+rVV10": 24.4, "r²SCAN": 25.0, "PBEsol": 25.5, "LDA": 24.4, "HSE06": 23.8}, "static_permittivity_11_22_33": {"r²SCAN+rVV10": [20.7, 24.0, 28.6], "r²SCAN": [21.4, 25.0, 28.7], "PBEsol": [22.0, 25.9, 28.6], "LDA": [20.8, 24.5, 27.8], "HSE06": [20.4, 23.8, 27.3]}, "mean_optical_permittivity": {"r²SCAN+rVV10": 5.15, "r²SCAN": 5.12, "PBEsol": 5.62, "LDA": 5.66, "HSE06": 4.79}, "e33_C_per_m2": {"r²SCAN+rVV10": -1.78, "r²SCAN": -1.64, "PBEsol": -1.68, "LDA": -1.94, "HSE06": -1.65}, "e31_C_per_m2": {"r²SCAN+rVV10": -1.21, "r²SCAN": -1.44, "PBEsol": -1.11, "LDA": -0.88, "HSE06": -1.47}, "e32_C_per_m2": {"r²SCAN+rVV10": -1.81, "r²SCAN": -1.79, "PBEsol": -1.68, "LDA": -1.71, "HSE06": -1.69}, "e15_C_per_m2": {"r²SCAN+rVV10": -0.28, "r²SCAN": -0.33, "PBEsol": -0.26, "LDA": -0.21, "HSE06": -0.35}, "e24_C_per_m2": {"r²SCAN+rVV10": 0.48, "r²SCAN": 0.49, "PBEsol": 0.54, "LDA": 0.54, "HSE06": 0.43}, "d33_pm_per_V": {"r²SCAN+rVV10": -3.9, "r²SCAN": -3.2, "PBEsol": -3.9, "LDA": -5.1, "HSE06": -3.3}, "d31_pm_per_V": {"r²SCAN+rVV10": -0.1, "r²SCAN": -1.4, "PBEsol": 0.2, "LDA": 1.9, "HSE06": -1.7}, "d32_pm_per_V": {"r²SCAN+rVV10": -3.8, "r²SCAN": -3.5, "PBEsol": -3.9, "LDA": -4.4, "HSE06": -2.9}, "d15_pm_per_V": {"r²SCAN+rVV10": -3.0, "r²SCAN": -3.8, "PBEsol": -3.0, "LDA": -2.3, "HSE06": -4.1}, "d24_pm_per_V": {"r²SCAN+rVV10": 8.0, "r²SCAN": 8.1, "PBEsol": 9.9, "LDA": 10.3, "HSE06": 6.8}, "d33f_pm_per_V": {"r²SCAN+rVV10": -5.35, "r²SCAN": -4.87, "PBEsol": -5.33, "LDA": -6.15, "HSE06": -4.82}, "C11_C22_C33_GPa": {"r²SCAN+rVV10": [382, 354, 345], "r²SCAN": [364, 352, 346], "PBEsol": [362, 337, 331], "LDA": [390, 353, 343], "HSE06": [357, 358, 350]}, "C23_C13_C12_GPa": {"r²SCAN+rVV10": [130, 113, 174], "r²SCAN": [127, 105, 161], "PBEsol": [126, 112, 170], "LDA": [135, 126, 192], "HSE06": [126, 101, 157]}, "C44_C55_C66_GPa": {"r²SCAN+rVV10": [60, 95, 130], "r²SCAN": [60, 89, 125], "PBEsol": [55, 89, 122], "LDA": [54, 97, 132], "HSE06": [63, 88, 125]}, "Hill_bulk_and_shear_moduli_GPa": {"r²SCAN+rVV10": [212, 97], "r²SCAN": [205, 96], "PBEsol": [204, 90], "LDA": [220, 93], "HSE06": [203, 97]}, "gap_eV": {"r²SCAN+rVV10": 3.19, "r²SCAN": 3.19, "PBEsol": 2.7, "LDA": 2.59, "HSE06": 3.99}, "lattice_constants_A": {"r²SCAN+rVV10": [5.286, 5.101, 5.064], "r²SCAN": [5.3, 5.115, 5.083], "PBEsol": [5.28, 5.101, 5.059], "LDA": [5.236, 5.059, 5.011], "HSE06": [5.296, 5.121, 5.084]}, "what_explains_them_in_r²SCAN+rVV10": {"volume_per_cation_site_A3": 34.14, "density_g_per_cm3": 10.337, "by_element": {"Hf": {"coordination": 6.5, "bond_A": 2.146, "bader_charge_e": 2.7, "mean_born_charge_e": 5.22, "shift_against_O_pm_per_MV_per_cm": 0.91, "shift_against_O_pm_per_percent_of_strain": -1.04}, "O": {"coordination": 3.4, "bond_A": 2.139, "bader_charge_e": -1.36, "mean_born_charge_e": -2.65}, "S": {"coordination": 3.5, "bond_A": 2.512, "bader_charge_e": -1.16, "mean_born_charge_e": -1.95, "shift_against_O_pm_per_MV_per_cm": -1.13, "shift_against_O_pm_per_percent_of_strain": 1.71}}, "largest_shear_stress_that_the_held_shape_leaves_GPa": 0.5, "anions'_mean_polar_shift_A": 0.352, "vacancies'_and_guest_anions'_sites": [{"what": "S", "bonded_sites": ["Hf", "Hf", "Hf"]}, {"what": "S", "bonded_sites": ["Hf", "Hf", "Hf"]}, {"what": "S", "bonded_sites": ["Hf", "Hf", "Hf"]}, {"what": "S", "bonded_sites": ["Hf", "Hf", "Hf"]}], "effective_polar_frequency_per_cm": 281, "ions'_part_of_the_permittivity_33": {"linear": 23.6, "between fields of ±1 MV/cm": 23.5}, "with_the_ions_clamped": {"e33_C_per_m2": 0.49, "C33_GPa": 410}, "ions'_part_of_e33_C_per_m2": {"linear": -2.28, "between strains of ±0.5%": -2.27}}}, "tetragonal (P4₂/nmc)": {"mean_static_permittivity": {"r²SCAN+rVV10": 30.1, "r²SCAN": 30.0, "PBEsol": 38.3, "LDA": 29.7, "HSE06": 30.9}, "static_permittivity's_principal_values": {"r²SCAN+rVV10": [19.9, 33.7, 36.5], "r²SCAN": [20.2, 33.9, 35.9], "PBEsol": [21.4, 35.7, 57.8], "LDA": [21.1, 32.5, 35.6], "HSE06": [19.9, 32.3, 40.5]}, "mean_optical_permittivity": {"r²SCAN+rVV10": 5.01, "r²SCAN": 4.97, "PBEsol": 5.47, "LDA": 5.52, "HSE06": 4.66}, "Hill_bulk_and_shear_moduli_GPa": {"r²SCAN+rVV10": [187, 64]}, "gap_eV": {"r²SCAN+rVV10": 3.55, "r²SCAN": 3.58, "PBEsol": 3.03, "LDA": 2.93, "HSE06": 4.46}, "lattice_constants_A": {"r²SCAN+rVV10": [5.284, 5.145, 5.138], "r²SCAN": [5.308, 5.159, 5.151], "PBEsol": [5.274, 5.143, 5.135], "LDA": [5.213, 5.1, 5.092], "HSE06": [5.305, 5.161, 5.152]}, "share_of_Hf_and_Zr_with_eight_bonds_of_those_that_vacancies_allow": {"r²SCAN+rVV10": 0.25, "r²SCAN": 0.25, "PBEsol": 0.25, "LDA": 0.31, "HSE06": 0.25}, "what_explains_them_in_r²SCAN+rVV10": {"volume_per_cation_site_A3": 34.92, "density_g_per_cm3": 10.105, "by_element": {"Hf": {"coordination": 6.2, "bond_A": 2.133, "bader_charge_e": 2.7, "mean_born_charge_e": 5.21, "shift_against_O_pm_per_MV_per_cm": 2.76}, "O": {"coordination": 3.3, "bond_A": 2.13, "bader_charge_e": -1.36, "mean_born_charge_e": -2.65}, "S": {"coordination": 4.1, "bond_A": 2.536, "bader_charge_e": -1.17, "mean_born_charge_e": -1.91, "shift_against_O_pm_per_MV_per_cm": 2.6}}, "largest_shear_stress_that_the_held_shape_leaves_GPa": 0.8, "anions'_mean_tetragonal_shift_along_a_b_c_A": [0.34, 0.01, 0.01], "vacancies'_and_guest_anions'_sites": [{"what": "S", "bonded_sites": ["Hf", "Hf", "Hf", "Hf"]}, {"what": "S", "bonded_sites": ["Hf", "Hf", "Hf", "Hf"]}, {"what": "S", "bonded_sites": ["Hf", "Hf", "Hf", "Hf"]}, {"what": "S", "bonded_sites": ["Hf", "Hf", "Hf", "Hf"]}], "effective_polar_frequency_per_cm": 243, "ions'_part_of_the_permittivity_33": {"linear": 30.8, "between fields of ±1 MV/cm": 58.0}}}, "monoclinic (P2₁/c)": {"mean_static_permittivity": {"r²SCAN+rVV10": 19.4, "r²SCAN": 20.0, "PBEsol": 20.5, "LDA": 19.5, "HSE06": 19.2}, "static_permittivity's_principal_values": {"r²SCAN+rVV10": [16.6, 19.9, 21.7], "r²SCAN": [17.1, 20.6, 22.3], "PBEsol": [17.3, 21.1, 23.2], "LDA": [16.4, 20.0, 22.1], "HSE06": [16.7, 19.6, 21.2]}, "mean_optical_permittivity": {"r²SCAN+rVV10": 5.03, "r²SCAN": 4.99, "PBEsol": 5.47, "LDA": 5.52, "HSE06": 4.67}, "Hill_bulk_and_shear_moduli_GPa": {"r²SCAN+rVV10": [191, 99]}, "gap_eV": {"r²SCAN+rVV10": 2.99, "r²SCAN": 3.01, "PBEsol": 2.48, "LDA": 2.36, "HSE06": 3.8}, "lattice_constants_A": {"r²SCAN+rVV10": [5.196, 5.147, 5.274], "r²SCAN": [5.228, 5.172, 5.277], "PBEsol": [5.205, 5.149, 5.268], "LDA": [5.151, 5.099, 5.232], "HSE06": [5.233, 5.185, 5.27]}, "what_explains_them_in_r²SCAN+rVV10": {"angles_deg": [90.0, 90.0, 98.6], "volume_per_cation_site_A3": 34.87, "density_g_per_cm3": 10.12, "by_element": {"Hf": {"coordination": 6.5, "bond_A": 2.143, "bader_charge_e": 2.69, "mean_born_charge_e": 5.18, "shift_against_O_pm_per_MV_per_cm": 0.54}, "O": {"coordination": 3.4, "bond_A": 2.137, "bader_charge_e": -1.36, "mean_born_charge_e": -2.63}, "S": {"coordination": 3.7, "bond_A": 2.558, "bader_charge_e": -1.17, "mean_born_charge_e": -1.98, "shift_against_O_pm_per_MV_per_cm": 0.02}}, "largest_shear_stress_that_the_held_shape_leaves_GPa": 0.2, "vacancies'_and_guest_anions'_sites": [{"what": "S", "bonded_sites": ["Hf", "Hf", "Hf"]}, {"what": "S", "bonded_sites": ["Hf", "Hf", "Hf"]}, {"what": "S", "bonded_sites": ["Hf", "Hf", "Hf"]}, {"what": "S", "bonded_sites": ["Hf", "Hf", "Hf"]}], "effective_polar_frequency_per_cm": 322, "ions'_part_of_the_permittivity_33": {"linear": 14.8, "between fields of ±1 MV/cm": 14.8}}}}, "changes": {"from": "HfO2, stress-free", "the polar phase's mean static permittivity": {"r²SCAN+rVV10": 3.5, "r²SCAN": 3.4, "PBEsol": 3.2, "LDA": 3.3, "HSE06": 3.0, "methods_agree_on_the_sign": "yes"}, "the polar phase's e33, in C/m²": {"r²SCAN+rVV10": -0.38, "r²SCAN": -0.37, "PBEsol": -0.34, "LDA": -0.47, "HSE06": -0.35, "methods_agree_on_the_sign": "yes"}, "the polar phase's d33 with its plane clamped, in pm/V": {"r²SCAN+rVV10": -1.93, "r²SCAN": -1.77, "PBEsol": -1.91, "LDA": -2.51, "HSE06": -1.71, "methods_agree_on_the_sign": "yes"}, "the tetragonal phase's mean static permittivity": {"r²SCAN+rVV10": -49.5, "r²SCAN": -92.1, "PBEsol": -47.1, "LDA": -26.5, "HSE06": -50.4, "methods_agree_on_the_sign": "yes"}, "the monoclinic phase's mean static permittivity": {"r²SCAN+rVV10": 2.1, "r²SCAN": 2.4, "PBEsol": 2.3, "LDA": 2.0, "HSE06": 2.2, "methods_agree_on_the_sign": "yes"}}, "r²SCAN+rVV10_structure_of_the_polar_phase": {"cell_A": [[10.572, 0.0, 0.0], [0.0, 10.202, 0.0], [0.0, 0.0, 10.128]], "fractional_positions": {"Hf": "0.9826 0.9906 0.9946; 0.9994 0.9824 0.4940; 0.0152 0.7588 0.7492; 0.0193 0.7520 0.2457; 0.9861 0.4886 0.9963; 0.9929 0.4916 0.4981; 0.0151 0.2545 0.7469; 0.0154 0.2535 0.2464; 0.7627 0.9884 0.7607; 0.7768 0.9650 0.2521; 0.7326 0.7593 0.9988; 0.7367 0.7546 0.5031; 0.7684 0.4939 0.7581; 0.7734 0.5000 0.2422; 0.7316 0.2544 0.0031; 0.7394 0.3100 0.4997; 0.4792 0.9976 0.0040; 0.4800 0.9592 0.5001; 0.5154 0.7590 0.7562; 0.5157 0.7545 0.2439; 0.4806 0.4962 0.9969; 0.4781 0.4970 0.5096; 0.5157 0.2617 0.7686; 0.5120 0.3054 0.2539; 0.2663 0.9913 0.7491; 0.2522 0.9830 0.2393; 0.2341 0.7565 0.9942; 0.2327 0.7540 0.5015; 0.2626 0.4877 0.7506; 0.2603 0.4919 0.2468; 0.2309 0.2555 0.9964; 0.2368 0.2519 0.4996", "O": "0.8689 0.8497 0.8754; 0.8819 0.8521 0.6256; 0.8788 0.8394 0.3765; 0.8836 0.8491 0.1237; 0.9356 0.5885 0.8165; 0.8146 0.5825 0.5619; 0.9398 0.5878 0.3135; 0.8170 0.5901 0.0606; 0.8675 0.3515 0.8752; 0.8869 0.3626 0.6282; 0.8794 0.3679 0.3752; 0.8886 0.3618 0.1218; 0.9372 0.0829 0.8073; 0.9534 0.0689 0.2979; 0.8119 0.0742 0.0380; 0.6155 0.8972 0.8798; 0.6272 0.8895 0.6323; 0.6223 0.8816 0.3788; 0.6361 0.8918 0.1260; 0.6846 0.6645 0.8156; 0.5630 0.6658 0.5642; 0.6915 0.6677 0.3049; 0.5617 0.6667 0.0589; 0.6225 0.4017 0.8800; 0.6273 0.4120 0.6356; 0.6246 0.4280 0.3793; 0.6239 0.4150 0.1248; 0.6880 0.1657 0.8036; 0.5528 0.1808 0.0178; 0.3688 0.8563 0.8751; 0.3764 0.8425 0.6292; 0.3662 0.8461 0.3742; 0.3747 0.8457 0.1227; 0.4328 0.5876 0.8145; 0.3121 0.5871 0.5682; 0.4351 0.5864 0.3116; 0.3129 0.5878 0.0647; 0.3649 0.3575 0.8792; 0.3773 0.3595 0.6349; 0.3624 0.3665 0.3783; 0.3771 0.3580 0.1238; 0.4318 0.0861 0.8083; 0.3075 0.0727 0.5602; 0.3002 0.0789 0.0482; 0.1171 0.8935 0.8704; 0.1324 0.8903 0.6232; 0.1235 0.8852 0.3698; 0.1274 0.8884 0.1172; 0.1834 0.6599 0.8154; 0.0649 0.6613 0.5678; 0.1832 0.6554 0.3215; 0.0687 0.6546 0.0679; 0.1161 0.3914 0.8721; 0.1334 0.3910 0.6222; 0.1192 0.3880 0.3730; 0.1328 0.3893 0.1232; 0.1836 0.1622 0.8109; 0.0664 0.1588 0.5622; 0.1893 0.1578 0.3141; 0.0614 0.1612 0.0619", "S": "0.7945 0.0815 0.5310; 0.5386 0.1873 0.5273; 0.7181 0.1951 0.2625; 0.4626 0.0732 0.2690"}}, "notes_on_the_results": {"doubts": ["In every method the tetragonal cell has distorted with the cell's own period, and only 25 to 31% of the Hf and Zr that could have eight bonds keep them. That can halve its permittivity.", "The tetragonal phase's ions don't respond linearly to fields of ±1 MV/cm in r²SCAN+rVV10, so its linear values may hold only for much smaller ones."]}, "run_times": ["one phase's search with PET-MAD, and its r²SCAN+rVV10 relaxations in our DFT code, 6 runs (96 atoms): 1,231 to 6,883 s each on 8 vCPUs (Intel Xeon).", "r²SCAN+rVV10 relaxations and responses to fields and strains, for 3 phases, in our DFT code (96 atoms): 7,846 s on 16 vCPUs (Intel Xeon Platinum 8488C).", "the phases relaxed again in r²SCAN, in our DFT code, with steps from PET-MAD (96 atoms): 333 s on 8 vCPUs (AMD EPYC).", "r²SCAN relaxations and responses to fields and strains, for 3 phases, in our DFT code (96 atoms): 4,977 s on 16 vCPUs (AMD EPYC 9755).", "the phases relaxed again in PBEsol, in our DFT code, with steps from PET-MAD (96 atoms): 260 s on 8 vCPUs (AMD EPYC).", "PBEsol relaxations and responses to fields and strains, for 3 phases, in our DFT code (96 atoms): 2,027 s on 16 vCPUs (Intel Xeon 6975P-C).", "the phases relaxed again in LDA, in our DFT code, with steps from PET-MAD (96 atoms): 437 s on 8 vCPUs (Intel Xeon).", "LDA relaxations and responses to fields and strains, for 3 phases, in our DFT code (96 atoms): 1,894 s on 16 vCPUs (Intel Xeon 6975P-C).", "HSE06 relaxations and responses to fields and strains, for 3 phases, in our DFT code (96 atoms): 566 s on one H100."]}